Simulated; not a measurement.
{"formula": "Cs2ZrIBr5", "space_group": "I4mm", "property": "refractive index and optical absorption", "method": {"name": "r²SCAN+rVV10 by independent particles, moved to HSE06's gap, without excitons, local fields, phonons or spin–orbit coupling", "program": "dft", "known_error": "In our tests on 54 crystals with direct gaps over 1.2 eV, it missed the refractive index measured below the gap by 3% on average, while Abbe numbers were about a quarter too high, and absorption near the edge was often only half the measured."}, "notes": ["If p, d or f levels of I form a band edge, spin–orbit coupling mixes them, which can brighten a weak or forbidden transition, though not one that parity forbids, and can shrink the spread between polarisations.", "The onsets share the error of HSE06's gap. In our tests on 150 semiconductors to which it gave 1 to 4 eV, HSE06 missed the measured gap by 0.3 eV on average, and was up to about 1 eV too narrow in ionic ones.", "The remaining notes are on the crystal's structure and ground state.", "The gap of a halide in r²SCAN+rVV10 is typically 25 to 35% too narrow, by our tests.", "With spin–orbit coupling a gap in r²SCAN+rVV10 is usually too narrow, so it needn't be nearer the real one than the gap without."], "caution": "Some of these results are doubtful; see the notes after them.", "structure": {"cell": {"a": 7.752, "c": 10.943}, "sites": [["Cs", "4b", 0, 0.5, 0], ["Zr", "2a", 0, 0, 0.2469], ["I", "2a", 0, 0, 0.51], ["Br", "2a", 0, 0, 0.0067], ["Br", "8c", 0.2399, 0.2399, 0.2515]], "relaxed_in": "r²SCAN+rVV10", "starting_structure": "a calculated one from the Alexandria database"}, "values": {"refractive_index_at_long_wavelengths": 1.95, "electronic_permittivity": 3.8, "refractive_index_at_589_nm": 2.03, "refractive_index_at_589_nm_by_polarisation": {"across c": 2.02, "along c": 2.07}, "birefringence_at_long_wavelengths": 0.033, "birefringence_at_589_nm": 0.051, "abbe_number": 14, "onset_of_direct_absorption_at_1_per_μm_eV": 3.25, "onset_above_band_gap_eV": 0.03, "onset_of_direct_absorption_at_10_per_μm_eV": 3.61, "direct_absorption_at_589_nm_per_μm": 0, "efficiency_of_an_ideal_solar_cell_0.5_μm_thick_by_direct_absorption_percent": 2.5}, "ground_state": {"method": "r²SCAN+rVV10", "program": "dft", "energy_above_hull_meV_per_atom": 7, "magnetic_order": "none"}, "notes_on_the_results": {"notes": ["Every transition is moved up by 0.67 eV, which makes the least direct gap 3.24 eV, as in HSE06. The band gap in HSE06 is 3.22 eV, and without phonons nothing is absorbed between the two.", "The transition across r²SCAN+rVV10's least direct gap, at Γ, is weak: its Kane energy 2|p|²/m is 0.33 eV, as a mean over polarisations (0.00 across c and 0.99 along c). Several states lie at each end, and the Kane energy is summed over those at one end. The first transition at that point whose mean Kane energy is 1 eV or more lies 1.30 eV higher.", "Some polarisation reaches 1 per μm at 3.24 eV, and at 3.39 eV all of them do, a spread of 0.15 eV. By axis, it is first reached at 3.39 eV across c and 3.24 eV along c.", "Up to 10 eV, the mean ε₂, smoothed by 0.1 eV, has 5 peaks, of which the lowest in energy and the most prominent are 2.4 at 3.8 eV, 3.7 at 4.6 eV, 2.6 at 6.7 eV and 4.8 at 8.0 eV.", "Spin–orbit coupling, which is left out, narrows the least direct gap by 0.27 eV, and may move the onsets by as much."]}, "run_times": {"this_property": ["HSE06 single point with band energies (9 atoms, 3×3×3 k-mesh, bands at 5 k-points): 19 s on 16 vCPUs (Intel Xeon).", "r²SCAN+rVV10 single point with independent-particle optics (9 atoms, 75 k-points, 102 bands, k·p interpolation between the k-points): 69 s on 4 vCPUs (Intel Xeon).", "r²SCAN+rVV10 single point with independent-particle optics (9 atoms, 75 k-points, 1 k-point for the optics, 28 empty bands): 50 s on 4 vCPUs (Intel Xeon).", "Together these used 13 vCPU-minutes."]}}